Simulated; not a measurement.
{"formula": "Na4Cr2O8·3H2O", "space_group": "Fdd2", "property": "elastic stiffness", "method": {"name": "r²SCAN, from the stresses under strains of about 1% with the atoms relaxed, at 0 K", "program": "dft", "known_error": "In our tests of r²SCAN on semiconductors and insulators without moments, the bulk modulus was typically 6% from the measured one (167 crystals), and the shear modulus 4%, mostly too high (57)."}, "notes": ["The constants are the independent ones, in Voigt's notation, with x along a and y in the plane of a and b.", "The first three moduli are a polycrystal's, as Hill's means of Reuss's and Voigt's bounds, and they give the sound speeds and the Debye temperature. The hydrostatic bulk modulus is a single crystal's, in the limit of zero pressure. The minimum conductivity is Cahill's estimate of what vibrations alone would carry in the same solid fully disordered, at high temperature, and isn't the crystal's.", "An elastically stable crystal can still have unstable vibrations.", "The remaining notes are on the crystal's structure and ground state.", "In a chromate or an alkali metal's vanadate, the gap in r²SCAN can be too wide, as four were by 15 to 23% in our tests."], "values": {"bulk_modulus_GPa": 34.9, "shear_modulus_GPa": 18.0, "young_modulus_GPa": 46.1, "poisson_ratio": 0.28, "elastically_stable": true, "elastic_constants_GPa": {"C11": 69.5, "C12": 23.6, "C13": 26.4, "C22": 46.2, "C23": 25.2, "C33": 51.9, "C44": 26.5, "C55": 17.2, "C66": 18.7}, "density_g_per_cm3": 2.49, "hydrostatic_bulk_modulus_GPa": 34.4, "bulk_modulus_bounds_GPa": [34.4, 35.3], "shear_modulus_bounds_GPa": [17.4, 18.6], "universal_anisotropy_index": 0.39, "bulk_over_shear_modulus": 1.94, "young_moduli_along_x_y_z_GPa": [52.6, 31.9, 35.0], "linear_compressibilities_along_x_y_z_per_TPa": [6.23, 13.2, 9.7], "longitudinal_sound_speed_km_per_s": 4.86, "transverse_sound_speed_km_per_s": 2.69, "mean_sound_speed_km_per_s": 3.0, "debye_temperature_K": 402, "minimum_lattice_thermal_conductivity_W_per_m_K": 1.2}, "structure": {"cell": {"a": 8.596, "b": 34.828, "c": 6.742}, "sites": [["Na", "16b", 0.0428, 0.2463, 0], ["Na", "16b", 0.0883, 0.344, 0.8089], ["Cr", "16b", 0.0136, 0.0621, 0.0653], ["O", "8a", 0, 0, 0.525], ["O", "16b", 0.0544, 0.3941, 0.5657], ["O", "16b", 0.1033, 0.0535, 0.2772], ["O", "16b", 0.1131, 0.3972, 0.0451], ["O", "16b", 0.1171, 0.2176, 0.2916], ["O", "16b", 0.1108, 0.3072, 0.1323], ["H", "16b", 0.0269, 0.0214, 0.4352], ["H", "16b", 0.0641, 0.1647, 0.7313], ["H", "16b", 0.0761, 0.1354, 0.9013]], "relaxed_in": "r²SCAN", "starting_structure": "a calculated one from the Materials Project"}, "ground_state": {"method": "r²SCAN", "program": "dft", "energy_above_hull_meV_per_atom": 0, "magnetic_order": "none"}, "run_times": {"this_property": ["r²SCAN relaxation in a fixed cell for the elastic constants, 7 runs (46 atoms, 40 k-points): from 24 s (2 steps) to 93 s (5 steps) on 16 vCPUs, summing to 5.7 min."]}}